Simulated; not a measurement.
{"formula": "CoPdAu", "space_group": "P4/nmm", "property": "magnetic ground state among collinear orders", "method": {"name": "r²SCAN", "program": "dft", "known_error": "On metals of V to Ni other than oxides and halides in our tests, it told rightly whether a magnet has a net moment or is an antiferromagnet in 82 of 96, made strong magnets' net moments 14% too large on average, and gave moments to 13 of 22 that have no magnetic order. Its competing phases and elements may have used any of our builds. Put on one zero, their energies agreed within 0.13 meV per atom in nine of ten, but about one magnetic run in fifty ended in another state."}, "notes": ["The moments are spins alone, and a site's is that within a sphere whose radius is about 0.4 of its atom's shortest bond.", "The values with spin–orbit coupling rest on a further run, with no atom moved and the spins started along c. All the others leave it out.", "Moments that are too large can reverse the polarisation's sign, as they do in iron.", "r²SCAN puts the magnetic metals Cr, Fe and Co too low in energy beside many of their compounds, so one that has been made can seem unstable, most of all where that element is among its competing phases.", "In our tests r²SCAN made most magnetic metals' net moments too large, a few by over half. A weak moment can be several times too large, and even a large one may not be real."], "caution": "Some of these results are doubtful; see the notes after them.", "values": {"magnetic_order": "ferromagnetic", "kind_of_order_is_decided_in_this_method": false, "net_moment_μB_per_formula_unit": 2.25, "magnetisation_T": 0.6, "site_moments_μB": {"Co": 2.18, "Pd": 0.17}, "spin_polarisation_at_fermi_level_percent": -66, "with_spin_orbit": {"sizes_of_spin_moments_μB": {"Co": 2.15}, "net_spin_moment_μB_per_formula_unit": 2.15}, "without_it_on_the_same_k_points": {"sizes_of_spin_moments_μB": {"Co": 2.16}, "net_spin_moment_μB_per_formula_unit": 2.15}, "list_of_orders": [{"order": "spins opposed in none of the Co–Co pairs at 2.38 Å, none at 2.91 Å and all at 9.42 Å", "energy_meV_per_magnetic_atom": -7.0}, {"order": "parallel spins", "energy_meV_per_magnetic_atom": 0}, {"order": "spins opposed in 1/4 of the Co–Co pairs at 2.38 Å, half at 2.91 Å and half at 9.42 Å", "energy_meV_per_magnetic_atom": 130}, {"order": "spins opposed in 1/4 of the Co–Co pairs at 2.38 Å, half at 2.91 Å and 3/4 at 9.42 Å", "energy_meV_per_magnetic_atom": 138}, {"order": "spins opposed in all of the Co–Co pairs at 2.38 Å, none at 2.91 Å and all at 9.42 Å", "energy_meV_per_magnetic_atom": 351}]}, "structure": {"origin_choice": 2, "cell": {"a": 2.909, "c": 10.386}, "sites": [["Co", "2c", 0.25, 0.25, 0.0574], ["Pd", "2c", 0.25, 0.25, 0.7879], ["Au", "2c", 0.25, 0.25, 0.4008]], "relaxed_in": "r²SCAN", "starting_structure": "a calculated one from the Alexandria database"}, "ground_state": {"method": "r²SCAN", "program": "dft", "energy_above_hull_meV_per_atom": 53}, "notes_on_the_results": {"notes": ["By their coarse meshes of k-points, the list's energies can be several meV off.", "The polarisation is averaged over about 0.1 eV, and is negative since it favours the minority spin.", "The magnetic order is undecided, since the lowest states are too close to rank with confidence. One of them has opposed spins and no net moment, and the values are for another.", "This is the lowest state found from 15 collinear starts. The list's distances and energies, per Co, are from rougher runs with fewer k-points, on the structure relaxed from parallel spins. With the full k-points, and relaxed only where that promised a gain, the best other state lies 3.5 meV per Co higher. The list leaves out further states, from +230 up."]}}